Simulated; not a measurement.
{"formula": "FeOBr", "space_group": "Pmmn", "property": "magnetic ground state among collinear orders", "method": {"name": "r²SCAN+U+rVV10 (U = 2.5 eV on Fe)", "program": "dft", "known_error": "On oxides and halides with a U in our tests, it told rightly whether a magnet has a net moment or is an antiferromagnet in 158 of 184, missed measured ordered moments by 0.3 μB on average, and gave an order to 10 of 11 that really have none. Its competing phases and elements may have used any of our builds. Put on one zero, their energies agreed within 0.13 meV per atom in nine of ten, but about one magnetic run in fifty ended in another state."}, "notes": ["The moments are spins alone, and a site's is that within a sphere whose radius is about 0.4 of its atom's shortest bond.", "In our tests on oxides, the gap in r²SCAN with a U missed measured ones by 0.5 eV on average, and was about as often too wide as too narrow."], "caution": "Some of these results are doubtful; see the notes after them.", "structure": {"origin_choice": 2, "cell": {"a": 3.41, "b": 3.778, "c": 8.398}, "sites": [["Fe", "2a", 0.25, 0.25, 0.1057], ["O", "2b", 0.25, 0.75, 0.0414], ["Br", "2b", 0.25, 0.75, 0.6721]], "relaxed_in": "r²SCAN+U+rVV10 (U = 2.5 eV on Fe)", "starting_structure": "a calculated one from the Alexandria database"}, "values": {"magnetic_order": "antiferromagnetic", "kind_of_order_is_decided_in_this_method": true, "net_moment_μB_per_formula_unit": 0.0, "site_moments_μB": {"Fe": [3.85, -3.85], "O": [0.18, -0.18], "Br": [0.19, -0.19]}, "list_of_orders": [{"order": "spins opposed in half of the Fe–Fe pairs at 3.10 Å, all at 3.40 Å, all at 3.84 Å and half at 7.13 Å", "energy_meV_per_magnetic_atom": -100}, {"order": "the ground state's order (spins opposed in half of the Fe–Fe pairs at 3.10 Å, none at 3.40 Å, all at 3.84 Å and half at 7.13 Å)", "energy_meV_per_magnetic_atom": -100}, {"order": "spins opposed in 1/4 of the Fe–Fe pairs at 3.10 Å, half at 3.40 Å, half at 3.84 Å and 3/4 at 7.13 Å", "energy_meV_per_magnetic_atom": -62}, {"order": "spins opposed in half of the Fe–Fe pairs at 3.10 Å, all at 3.40 Å, none at 3.84 Å and half at 7.13 Å", "energy_meV_per_magnetic_atom": -18.6}, {"order": "parallel spins", "energy_meV_per_magnetic_atom": 0}]}, "ground_state": {"method": "r²SCAN+U+rVV10", "program": "dft", "energy_above_hull_meV_per_atom": 16}, "notes_on_the_results": {"notes": ["By their coarse meshes of k-points, the list's energies can be several meV off.", "Spins are opposed in half of the Fe–Fe pairs at 3.10 Å and in none at 3.41 Å. The spins form alternating (012) layers, 2.8 Å apart. The pairs that O bridges at over 140° are Fe–O–Fe at 3.78 Å (148°), all opposed.", "This is the lowest state found from 14 collinear starts. The list's distances and energies, per Fe, are from rougher runs with fewer k-points, on the structure relaxed from parallel spins. With the two compared states relaxed and with the full k-points, this state lies 107 meV per Fe below parallel spins. The order that is lowest in the list has no final run to set against this one, so the pattern of the opposed spins is in doubt. In rougher runs, whose k-points may differ, another magnetic order lies only 0.2 meV per Fe below the one that is given, and has a gap in r²SCAN+U+rVV10 that is about 0.4 eV wider. The list leaves out further states, from −9.3 up.", "By our own fit to the orders' energies, the couplings compete. So a non-collinear order, which this search leaves out, may be lower.", "In its magnetic order, a distortion strains the crystal by up to 0.5%, which is averaged out in the structure that is given."]}}